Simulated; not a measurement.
{"formula": "WS2", "space_group": "R3m", "property": "surface energy and band edges", "of": {"face": "(0 0 0 1)", "terminations": ["S, with W at 1.56 Å beneath it as cut", "S, with W at 1.56 Å beneath it as cut"]}, "method": {"name": "r²SCAN+rVV10 on a slab, with HSE06 for the band edges that are marked so", "program": "dft", "known_error": "In our tests on ten faces, ionisation energies were on average 0.4 eV off in HSE06 and 0.8 in r²SCAN, and up to 1.1 and 1.7 too low (MgO), and seven faces' affinities 0.3 and 0.4 eV off on average, and up to 0.9 and 1.2; the surface energy is untested."}, "notes": ["Layers, chains or molecules can stay where they began, with forces under the limit, so the outer atoms' moves are unsure.", "The cut breaks no bond between nearest neighbours.", "The slab's two sides end in the same planes, but their atoms may lie differently, so its energy and stress are their means, and any pair of numbers has one for each.", "The slab is bare and stoichiometric. A learned potential (PET-OMat) chose its cut, and r²SCAN+rVV10 relaxed it from the crystal's own positions, with its middle held. A reconstruction may have been missed.", "The remaining notes are on the crystal's structure and ground state.", "The gap in r²SCAN+rVV10 is typically 20 to 30% too narrow, by our tests.", "With spin–orbit coupling a gap in r²SCAN+rVV10 is usually too narrow, so it needn't be nearer the real one than the gap without."], "values": {"mean_surface_energy_J_per_m2": 0.19, "cleavage_energy_meV_per_A2": 23.6, "ionisation_energy_eV": [5.21, 5.32], "electron_affinity_eV": [4.05, 4.16], "ionisation_energy_hse06_eV": [5.4, 5.5], "electron_affinity_hse06_eV": [3.79, 3.9], "mean_tensile_surface_stress_averaged_over_directions_N_per_m": 0.1, "outer_atoms_move_out_from_slab_middle_A": [{"S": 0.0}, {"S": 0.0}]}, "measured": ["Measured on WS2 (R3m): ionisation energy 5.74 eV (film, 1 layer)."], "structure": {"cell": {"a": 3.172, "c": 18.713}, "sites": [["W", "3a", 0, 0, 0], ["S", "3a", 0, 0, 0.2499], ["S", "3a", 0, 0, 0.4168]], "relaxed_in": "r²SCAN+rVV10", "starting_structure": "a measured one from the Crystallography Open Database", "slab": {"atoms": 9, "thickness_A": 18.7, "surface_cell": {"a": 3.17, "b": 3.17, "gamma": 120.0}}}, "ground_state": {"method": "r²SCAN+rVV10", "program": "dft", "energy_above_hull_meV_per_atom": 0, "magnetic_order": "none"}, "notes_on_the_results": {"notes": ["The values leave out spin–orbit coupling, which takes the crystal's gap from 1.16 to 1.03 eV, and can move both band edges."]}, "run_times": {"this_property": ["The learned potential PET-OMat, first guess at the structure, which DFT may not use (3 atoms): 8 s on 4 vCPUs (Intel Xeon).", "The learned potential PET-OMat, screening and relaxations of candidate slabs (at most 128 atoms, 12 faces): 2.2 min on 16 vCPUs (AMD EPYC).", "r²SCAN+rVV10 single point, 5 runs: from 6 s (3 atoms, 196 k-points) to 35 s (6 atoms, 49 k-points, cell with vacuum) on 4 vCPUs, summing to 84 s.", "r²SCAN+rVV10 relaxation in a fixed cell, 2 runs (36 k-points, cell with vacuum, 2 steps): 21 s (9 atoms) and 40 s (6 atoms) on 4 vCPUs (Intel Xeon).", "r²SCAN+rVV10 single point with band energies, 3 runs: from 6 s (3 atoms, 432 k-points, bands at 1 k-point) to 15 s (9 atoms, 49 k-points, bands at 19 k-points, cell with vacuum) on 4 vCPUs (AMD EPYC), summing to 27 s.", "HSE06 single point with band energies (3 atoms, 432 k-points, bands at 2 k-points): 22 s on 16 vCPUs (Intel Xeon).", "HSE06 single point (6 atoms, 16 k-points, cell with vacuum): 5 s on 16 vCPUs (AMD EPYC).", "Together these used 55 vCPU-minutes."]}}